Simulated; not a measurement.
{"formula": "CuRh2S4", "space_group": "Fd-3m", "property": "relaxed structure and ground state", "method": {"name": "PBE", "program": "dft", "in_general": "The crystal is relaxed with density functional theory in a plane-wave PAW code, using PBE, a GGA functional, with spin. DFT starts from a learned potential's guess (PET-MAD or PET-OMat) where that lies near the starting structure, and from the starting structure too where the guess goes far. A few collinear magnetic orders are tried wherever a moment survives, and the relaxation keeps the starting symmetry unless such an order lowers it. All this is at 0 K, for perfectly ordered crystals, without zero-point energy, spin–orbit coupling, a Hubbard U or long-range dispersion forces."}, "structure": {"origin_choice": 2, "cell": {"a": 9.865}, "sites": [["Cu", "8a", 0.125, 0.125, 0.125], ["Rh", "16d", 0.5, 0.5, 0.5], ["S", "32e", 0.2595, 0.2595, 0.2595]], "relaxed_in": "PBE", "starting_structure": "a measured one from the Crystallography Open Database", "before_relaxation": {"space_group": "Fd-3m", "origin_choice": 2, "cell": {"a": 9.791}, "sites": [["Cu", "8a", 0.125, 0.125, 0.125], ["Rh", "16d", 0.5, 0.5, 0.5], ["S", "32e", 0.259, 0.259, 0.259]]}}, "values": {"volume_Å3_per_atom": 17.14, "density_g_per_cm3": 5.5, "formation_energy_eV_per_atom": -0.456, "band_gap_eV": 0.0, "magnetic_order": "none"}, "measured": ["Measured at an unlisted temperature: a = 9.791 Å (Riedel et al., Journal of Solid State Chemistry, 1981; COD 9012150). The relaxed volume is 2.3% larger. In the measured cell, the relaxed fractional coordinates put every atom within 0.01 Å of its measured place."], "notes_on_the_results": {"notes": ["Relaxed CuRh₂S₄: space group Fd-3m, 14 atoms in the primitive cell, 17.14 Å³ per atom, 5.50 g/cm³", "Neighbours: Cu has 4 S at 2.30 Å [CuS₄ tetrahedron]. Rh has 6 S at 2.38 Å [RhS₆ octahedron, angles 85 to 95°]. S has 1 Cu at 2.30 Å and 3 Rh at 2.38 Å. The shortest Rh–Rh distance is 3.49 Å.", "Formation energy: −0.456 eV per atom, from fcc Cu (space group Fm-3m), fcc Rh (space group Fm-3m) and orthorhombic S₈ (space group Fddd).", "Magnetism: no moments. No lower state came from starting with parallel or opposed spins.", "Band gap (PBE): none, so it is a metal. The density of states at the Fermi level, averaged over about 0.1 eV, is 0.76 per eV per atom."]}, "run_times": {"this_calculation": ["PBE single point, 10 runs: from 5 s (14 atoms, 128 k-points, light settings) to 25 s (28 atoms, 64 k-points, spin-polarised, light settings) on 4 vCPUs (AMD EPYC), summing to 1.7 min.", "PBE relaxation (14 atoms, 6×6×6 k-mesh, 5 steps): 13 s on 4 vCPUs (AMD EPYC).", "PBE single point with band energies (14 atoms, 6×6×6 k-mesh, bands at 45 k-points): 12 s on 4 vCPUs (AMD EPYC).", "Together these used 8.5 vCPU-minutes."]}}